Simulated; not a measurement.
{"title": "Selective deposition: a molecule's loss from a full layer of EtSH [ethanethiol] on bare Ru(0001), by H₂ [hydrogen]", "notation": "A star marks what is bound to the surface. Where an atom or a bond is called the face's, it may be the layer's.", "scope": "Only a few sorts of loss were searched, and “the by-product” is whatever leaves the layer. The co-reactant has to react within the layer. Any that splits elsewhere on the metal and diffuses in is left out. No other isomer of what leaves was searched.", "series": [{"series": "Selective deposition: a molecule's loss from a layer of EtSH [ethanethiol] on each surface, by H₂ [hydrogen]", "what_changes": "the surface"}, {"series": "Selective deposition: a molecule's loss from a layer of each inhibitor on bare Ru(0001), by H₂ [hydrogen]", "what_changes": "the inhibitor"}, {"series": "Selective deposition: a molecule's loss from a layer of EtSH [ethanethiol] on bare Ru(0001), by each co-reactant", "what_changes": "the co-reactant"}], "method": {"slab": "The slab was cut from the bulk crystal, with 4 atomic layers. The lowest 2 are held at the bulk's places. Its pattern was then repeated in a wider cell. It carries a layer of C₂H₅S from EtSH, held by S–Ru bonds (EtSH → C₂H₅S* + ½ H₂), with 10 in the cell, or 6.3 per nm². Learned potentials proposed that packing, and it's full by our own criterion. For each sort of loss up to three molecules were tried, from the half that the potential finds better held (or the nearest pairs, for a disulfide), and the easiest is given. A weaker one may go sooner, and the last ones later. For this record DFT relaxed all but the 50 held atoms of the slab's 180 (Ru₁₀₀C₂₀H₅₀S₁₀), in a periodic cell of 13.49 by 13.49 Å at 120° (1.57 nm²) that is 27.5 Å high.", "dft": "Plane-wave PAW DFT, with a cutoff of 510 eV (around which the plane waves fade out), a 2×2 mesh of k-points shifted from Γ by 0.5 and 0.5 of a step, Gaussian smearing of 0.2 eV and a dipole correction. Each gas is one molecule in a box, at the same cutoff. Structures were converged on r²SCAN+rVV10's own forces, to 0.03 eV/Å unless a doubt says otherwise, by our optimiser, in which a learned potential only chooses the next point. Each energy is then a single point with a search for lower electronic states, magnetic ones included. The values in optB88-vdW, rev-vdW-DF2 and RPBE are such single points on r²SCAN+rVV10's structures, and not those methods' own minima or saddles. RPBE has no dispersion term, so can put a state that dispersion binds, as it does a large adsorbed molecule, far too high.", "search_for_poses": "The bound state is the lowest unreacted one that the searches for reactions met, so only places near the reacting sites were tried.", "search_for_reactions": "The sorts of reaction were chosen by rule, from the molecule's groups and the face's sites. Each was searched with the potential PET-MAD (PET-MAD-S 1.6, learned from r²SCAN without spin), with D3(BJ) added, from many docked starts at a few sites of each kind, by climbing from half-made bonds and by driving them. DFT followed the likeliest paths of the likeliest sorts, going by their tops and by how firmly their products are held. A product is its own path's, and a lower one may lie at another site. A saddle has a negative curvature in DFT, and was followed down on both sides. No barrier was searched for between the gas, the bound state and a path's own start. A lower path, or another reaction altogether, may exist.", "warnings": "The optimiser's points go through the program's interface for dynamics, which can warn of a trajectory's energy whenever the search jumps to an unrelated structure. A real change of electronic state at a given structure shows against its single point, and is then listed as a doubt.", "states": "All of these are r²SCAN+rVV10's, unless a key names another method. An atom's number is its place in the cell, and a bonded neighbour is any atom within about 1.3 times the sum of the covalent radii, which at a saddle can be a mere contact. Energies count from the surface before the step, with any arriving gas far away. An imaginary wavenumber is from DFT's curvature along a direction that the optimiser's model gave, so its size is a lower limit. Where a molecule has no bound empty level, its LUMO is a state of its box. The dipole is the whole cell's, and is positive where its positive end is on top. Lists of vibrations hold the other atoms still, and so can give a smaller imaginary one. Positions are those of the molecule and the atoms that hold it, with the vacuum along +z."}, "known_errors": ["This method's transition states missed our check against measurements: r²SCAN+rVV10 put 18 of 19, mostly of small molecules on silicon and metals, lower against the gas than experiments do, and was off by 0.38 eV on average (76% of their mean size, or 3.7 decades in a rate at 250 °C), and rev-vdW-DF2 by 0.30 eV (59%). A second check judged r²SCAN+rVV10's mean errors by pass marks that we fixed beforehand. Its measurements are mostly of small molecules, and its desorptions mostly of weakly bound ones, near 200 K. The 55 free-energy barriers to desorption from metals were 22% off, mostly too high, which passes, but is no better than guessing one value for all (rev-vdW-DF2 was 30% off, mostly too low, and misses). Without Au and Ag r²SCAN+rVV10's error is 32%, which would miss. The 31 on bare oxides and graphite were 18% off, which passes (rev-vdW-DF2 was 29% off, and misses). The 20 prefactors of desorption were 1.5 decades off, mostly too high, which only just passes, but is no better than guessing one value for all. The 16 free-energy barriers to a first reaction on metals were 26% off, mostly too low, which misses (rev-vdW-DF2 was 26% off, mostly too low, and misses). The 14 free-energy barriers to a layer's decomposition on metals were 51% off, mostly too high, which misses, and is no better than guessing one value for all (rev-vdW-DF2 was 50% off, and misses). The worst was four times too high, in a perfect layer that left its fragments no free site, and 3 more layers gave no value. The 10 chances that a precursor reacts at a collision were 4.2 decades off, too high in 8, which misses, and is no better than guessing one value for all (rev-vdW-DF2 was 4.0 decades off, too high in 8, and misses). About half of those references are our estimates from the dose that saturates a face, whereas the calculation is for its best site. The 12 chances that H₂ or CH₄ reacts at a collision with a metal were 1.6 decades off, too high in 12, which passes (rev-vdW-DF2 was 1.0 decades off, too high in 10, and passes). The 43 full layers' densities were 27% off, which misses. On metals the outcome was right for 42 of 43 molecules that react on heating, and 18 of 27 that leave whole, which misses. Another 5 of its slowest cases hadn't ended. No rate was checked for a precursor of Mo, Ru or Hf, on a native oxide, or for any precursor on a layer.", "Outside the rates, energies are electronic ones, extrapolated to no smearing, with no zero-point, thermal or entropy terms and no spin–orbit coupling. They hold for this slab and coverage, and the slab's size wasn't varied for this case.", "The layer is one small, perfect patch, and its neighbours' rearranging adds noise to every energy. A molecule beside a gap, a step or an earlier loss may go much sooner. One that has made further bonds to the face or to its neighbours, which this layer leaves out, may go much later.", "These are calculated steps on ideal slabs, and no forecast of whether or where a film grows, even where the methods agree. A rule that we built on such steps called 22 of 50 published cases of selective deposition rightly (44%), where always saying “no selectivity” gets 25."], "doubts": ["Some of these results are doubtful; see the notes after them."], "binding": {"value": {"quantity": "adsorption energy, which is negative where it binds. With its sign turned it's the barrier to desorption, if none lies in the way of adsorption", "eV": {"r²SCAN+rVV10": -0.04, "optB88-vdW": -0.07, "rev-vdW-DF2": -0.05, "RPBE": 0.03}, "agreement": "The slab's 3 methods with dispersion agree on the sign, and span 0.03 eV, about a value near zero."}, "held_by": "no bond or hydrogen bond, going by distances", "shortest_distances_Å": {"its H to the face's H": 2.39}, "states": {"the surface alone": {"bonded_neighbours_Å": {"H112": "C109 1.09", "H171": "C166 1.10"}, "bader_charges_e": {"H112": -0.01, "H171": -0.01}, "work_function_eV": 2.91, "dipole_e_Å": 1.94}, "the free molecule": {"bonded_neighbours_Å": {"H181": "H182 0.74"}, "bader_charges_e": {"H181": 0.0}, "homo_lumo_gap_eV": {"r²SCAN+rVV10": 10.91}}, "the bound molecule": {"bonded_neighbours_Å": {"H112": "C109 1.09", "H171": "C166 1.10", "H181": "H182 0.74"}, "bader_charges_e": {"H112": -0.01, "H171": -0.02, "H181": 0.0, "sum over the atoms from the gas": 0.0}, "work_function_eV": 2.9, "dipole_e_Å": 1.94}}, "vibrations": {"method": "r²SCAN+rVV10, harmonic, with imaginary wavenumbers written as negative", "moving_atoms": "H2", "zero_point_energy_less_the_reactants_eV": 0.03, "wavenumbers_per_cm": [4403, 134, 102, 81, 78, 43]}, "positions_Å": "C109 12.58 0.88 16.61; H112 12.25 1.25 17.58; C166 9.09 2.09 15.63; H171 9.14 1.18 16.24; H181 9.78 0.63 18.48; H182 9.54 0.58 19.18"}, "reactions": [{"sort": "the group's replacement by the co-reactant", "equation": "C₂H₅S* + H₂ → EtSH + H*", "reacting_bonds": {"where_the_path's_search_began": "at a Ru atom bonded to nine Ru and two S, for the second molecule that was tried", "bonds_to_form": ["H182–S167"], "bonds_to_break": ["H181–H182"], "pairs_that_the_search_drew_together": ["H181–Ru76"], "bonds_free_to_break_or_stay": ["S167–Ru76", "S167–Ru77", "S167–Ru81"]}, "outcome": "Two saddles were found on the path.", "values": [{"quantity": "barrier, from the bound molecule to the highest saddle", "eV": {"r²SCAN+rVV10": 0.78, "optB88-vdW": 0.86, "rev-vdW-DF2": 0.83, "RPBE": 1.12}, "agreement": "The slab's 3 methods with dispersion span 0.08 eV, or 10% of r²SCAN+rVV10's value."}, {"quantity": "energy of the highest saddle, from the reactants apart", "eV": {"r²SCAN+rVV10": 0.74, "optB88-vdW": 0.79, "rev-vdW-DF2": 0.79, "RPBE": 1.15}, "agreement": "The slab's 3 methods with dispersion agree on the sign, and span 0.05 eV, or 7% of r²SCAN+rVV10's value. RPBE, without dispersion, has the same sign as r²SCAN+rVV10."}, {"quantity": "largest rise to a saddle on the path itself, between the two states that give it in r²SCAN+rVV10", "definition": "The energy of saddle 2 less that of intermediate 1. It's the path's largest rise from a minimum to a later saddle.", "eV": {"r²SCAN+rVV10": 1.15, "optB88-vdW": 1.09, "rev-vdW-DF2": 1.09, "RPBE": 1.01}, "agreement": "The slab's 3 methods with dispersion span 0.06 eV, or 5% of r²SCAN+rVV10's value."}, {"quantity": "reaction energy with all the products on the surface, from the reactants apart", "eV": {"r²SCAN+rVV10": 0.17, "optB88-vdW": 0.46, "rev-vdW-DF2": 0.34, "RPBE": 0.6}, "agreement": "The slab's 3 methods with dispersion agree on the sign, and span 0.29 eV, or 171% of r²SCAN+rVV10's value. RPBE, without dispersion, has the same sign as r²SCAN+rVV10."}, {"quantity": "reaction energy with the by-product in the gas, from the reactants apart", "eV": {"r²SCAN+rVV10": 0.92, "optB88-vdW": 0.92, "rev-vdW-DF2": 0.86, "RPBE": -0.6}, "agreement": "The slab's 3 methods with dispersion agree on the sign, and span 0.06 eV, or 7% of r²SCAN+rVV10's value. RPBE, without dispersion, has the opposite sign to r²SCAN+rVV10."}, {"quantity": "desorption energy of the by-product, which includes the surface's relaxation afterwards, with no barrier searched for", "eV": {"r²SCAN+rVV10": 0.75, "optB88-vdW": 0.46, "rev-vdW-DF2": 0.52, "RPBE": -1.2}, "agreement": "The slab's 3 methods with dispersion agree on the sign, and span 0.29 eV, or 39% of r²SCAN+rVV10's value. RPBE, without dispersion, has the opposite sign to r²SCAN+rVV10."}], "states": [{"state": "the path's start", "is": "a minimum", "energy_eV": 0.17, "lengths_Å": {"H182–S167": 3.31, "H181–H182": 0.75, "H181–Ru76": 3.94, "S167–Ru76": 2.88, "S167–Ru77": 2.33, "S167–Ru81": 2.39}}, {"state": "saddle 1", "is": "a saddle", "energy_eV": 0.74, "lengths_Å": {"H182–S167": 2.6, "H181–H182": 0.78, "H181–Ru76": 2.48, "S167–Ru76": 2.95, "S167–Ru77": 2.33, "S167–Ru81": 2.38}, "angles_deg": {"H181–H182–S167": 113, "Ru76–S167–H182": 62, "Ru77–S167–H182": 76, "Ru81–S167–H182": 121}, "imaginary_wavenumber_per_cm": 575, "bonded_neighbours_Å": {"Ru76": "S111 2.34, 9 Ru at 2.56 to 2.78", "Ru77": "S167 2.33, 9 Ru at 2.57 to 2.74", "Ru81": "S167 2.38, 9 Ru at 2.58 to 2.73", "S167": "C166 1.84, Ru77 2.33, Ru81 2.38", "H181": "H182 0.78", "H182": "H181 0.78"}, "bader_charges_e": {"Ru76": 0.14, "Ru77": 0.1, "Ru81": 0.09, "S167": -0.35, "H181": -0.02, "H182": -0.02}, "work_function_eV": 2.89, "dipole_e_Å": 1.95}, {"state": "intermediate 1", "is": "a minimum", "energy_eV": -0.69, "lengths_Å": {"H182–S167": 2.86, "H181–H182": 2.66, "H181–Ru76": 1.83, "S167–Ru76": 2.88, "S167–Ru77": 2.32, "S167–Ru81": 2.37}, "bonded_neighbours_Å": {"Ru76": "H181 1.83, S111 2.33, S167 2.88, 9 Ru at 2.61 to 2.82", "Ru77": "H182 1.78, S167 2.32, 9 Ru at 2.58 to 2.81", "Ru81": "S167 2.37, 9 Ru at 2.58 to 2.73", "S167": "C166 1.84, Ru77 2.32, Ru81 2.37, Ru76 2.88", "H181": "Ru76 1.83, Ru97 1.84, Ru96 1.89", "H182": "Ru77 1.78, Ru97 1.81, Ru98 1.88"}, "bader_charges_e": {"Ru76": 0.2, "Ru77": 0.17, "Ru81": 0.09, "S167": -0.33, "H181": -0.23, "H182": -0.21}, "work_function_eV": 2.88, "dipole_e_Å": 1.96, "other_bonds_since_the_reactants": "Ru77–H182, Ru96–H181, Ru97–H181, Ru97–H182 and Ru98–H182 formed"}, {"state": "saddle 2", "is": "a saddle", "energy_eV": 0.46, "lengths_Å": {"H182–S167": 1.5, "H181–H182": 2.12, "H181–Ru76": 1.79, "S167–Ru76": 2.92, "S167–Ru77": 2.3, "S167–Ru81": 2.37}, "angles_deg": {"H181–H182–S167": 144, "Ru76–S167–H182": 37, "Ru77–S167–H182": 86, "Ru81–S167–H182": 94}, "imaginary_wavenumber_per_cm": 848, "bonded_neighbours_Å": {"Ru76": "H181 1.79, H182 1.94, S111 2.31, 9 Ru at 2.68 to 2.78", "Ru77": "S167 2.30, 9 Ru at 2.56 to 2.72", "Ru81": "S167 2.37, 9 Ru at 2.57 to 2.73", "S167": "H182 1.50, C166 1.85, Ru77 2.30, Ru81 2.37", "H181": "Ru76 1.79, Ru97 1.87, Ru96 1.90", "H182": "S167 1.50, Ru76 1.94"}, "bader_charges_e": {"Ru76": 0.14, "Ru77": 0.09, "Ru81": 0.07, "S167": -0.26, "H181": -0.22, "H182": 0.08}, "work_function_eV": 2.77, "dipole_e_Å": 2.05, "other_bonds_since_the_reactants": "Ru96–H181 and Ru97–H181 formed"}, {"state": "the path's end", "is": "a minimum", "energy_eV": 0.17, "lengths_Å": {"H182–S167": 1.35, "H181–H182": 2.71, "H181–Ru76": 1.82, "S167–Ru76": 3.0, "S167–Ru77": 2.29, "S167–Ru81": 2.37}, "bonded_neighbours_Å": {"Ru76": "H181 1.82, S111 2.34, 9 Ru at 2.61 to 2.80", "Ru77": "S167 2.29, 9 Ru at 2.58 to 2.72", "Ru81": "S167 2.37, 9 Ru at 2.60 to 2.72", "S167": "H182 1.35, C166 1.84, Ru77 2.29, Ru81 2.37", "H181": "Ru76 1.82, Ru97 1.84, Ru96 1.90", "H182": "S167 1.35"}, "bader_charges_e": {"Ru76": 0.16, "Ru77": 0.07, "Ru81": 0.06, "S167": -0.06, "H181": -0.24, "H182": -0.02}, "work_function_eV": 2.74, "dipole_e_Å": 2.08, "other_bonds_since_the_reactants": "Ru96–H181 and Ru97–H181 formed"}, {"state": "the surface after the step", "is": "a minimum", "lengths_Å": {"H181–Ru76": 1.82}, "bonded_neighbours_Å": {"Ru76": "H181 1.82, S111 2.34, 9 Ru at 2.60 to 2.79", "Ru77": "9 Ru at 2.55 to 2.73", "Ru81": "9 Ru at 2.55 to 2.72", "H181": "Ru76 1.82, Ru96 1.87, Ru97 1.88"}, "bader_charges_e": {"Ru76": 0.14, "Ru77": 0.0, "Ru81": 0.04, "H181": -0.23}, "work_function_eV": 2.92, "dipole_e_Å": 1.92, "other_bonds_since_the_reactants": "Ru80–S127, Ru96–H181 and Ru97–H181 formed, and Ru80–S111 parted"}, {"state": "the leaving gas", "is": "a molecule of C₂H₆S", "lengths_Å": {"H182–S167": 1.34}, "bonded_neighbours_Å": {"S167": "H182 1.34, C166 1.82", "H182": "S167 1.34"}, "bader_charges_e": {"S167": 0.0, "H182": -0.06}, "homo_lumo_gap_eV": {"r²SCAN+rVV10": 5.4}}], "vibrations_at_its_top": {"method": "r²SCAN+rVV10, harmonic, with imaginary wavenumbers written as negative", "moving_atoms": "C2H7RuS", "zero_point_energy_less_the_reactants_eV": 0.07, "wavenumbers_per_cm": [3744, 3114, 3085, 3071, 2998, 2994, 1488, 1480, 1443, 1384, 1250, 1240, 1061, 1017, 978, 770, 646, 633, 616, 390, 377, 326, 254, 247, 225, 207, 185, 171, 152, 143, 135, 110, -578]}, "positions_Å": {"saddle 1": "Ru76 12.16 0.80 12.29; Ru77 9.45 0.81 12.30; Ru81 10.75 3.12 12.33; C165 9.53 3.39 16.43; C166 9.08 2.17 15.65; S167 10.21 1.83 14.25; H168 8.86 3.59 17.27; H169 10.53 3.25 16.82; H170 9.54 4.26 15.77; H171 9.14 1.27 16.27; H172 8.07 2.25 15.26; H181 11.71 -0.76 14.17; H182 11.00 -0.64 14.47", "the surface after the step": "Ru76 12.13 0.83 12.36; Ru77 9.45 0.81 12.29; Ru81 10.78 3.10 12.27; Ru96 13.49 -1.57 12.34; Ru97 10.71 -1.57 12.37; H181 12.12 -0.73 13.29"}}], "rates": {"about": "Rates are by transition-state theory, from each named method's energies on r²SCAN+rVV10's structures, with a value for each temperature. The spread is the range of the methods' logarithms. rev-vdW-DF2 and optB88-vdW are close kin, so their agreement shows little. Gases are ideal, with their translation, rigid rotation, symmetry number and spin. Calculated vibrations are r²SCAN+rVV10's harmonic ones, of the whole molecule and of the surface's light atoms that it engages. A small imaginary one counts as real, and any under 50 cm⁻¹ is raised to that. Every site is taken to cover 0.2 nm², to match the calculated one, to ignore its neighbours and to trap each molecule that strikes it while it's empty. Desorption follows from that by detailed balance. “At once” marks a constant over kT/h, about 10¹³ s⁻¹, where this theory fails and no spread is given. A reaction's rate is how fast an unreacted site is converted for good, if that were its only reaction. A layer's group that leaves as a molecule counts as lost only once it's in the gas. The rate includes the wait for a molecule, so it can't exceed the collisions, and methods that all reach that limit may still differ on the barrier. Tunnelling, other conformers and a weakly bound molecule's free gliding are left out, so the spread isn't the whole error. These are single steps on an ideal face, and not rates of growth.", "celsius": [150, 250, 350, 450], "gas_pressure_Pa": 10, "log10_collisions_with_a_site_per_second": [5.3, 5.2, 5.2, 5.1], "the_whole_molecule": {"vibrations": "calculated", "entropy_of_adsorption_J_per_mol_K_at_250_C_and_1_bar": -44, "desorption": {"log10_prefactor_per_second_at_250_C": 11.3, "log10_rate_constant_per_second": {"r²SCAN+rVV10": [11.9, 11.8, 11.7, 11.6], "rev-vdW-DF2": [11.8, 11.7, 11.6, 11.6], "optB88-vdW": [11.6, 11.5, 11.5, 11.4], "spread": [0.3, 0.3, 0.2, 0.2]}}, "log10_share_of_sites_taken_if_it_did_not_react": {"r²SCAN+rVV10": [-6.6, -6.6, -6.5, -6.5], "rev-vdW-DF2": [-6.5, -6.5, -6.5, -6.4], "optB88-vdW": [-6.3, -6.3, -6.3, -6.3], "spread": [0.3, 0.3, 0.2, 0.2]}}, "reactions": [{"equation": "C₂H₅S* + H₂ → EtSH + H*", "vibrations": "calculated", "over_its_transition_state_from_the_bound_molecule": {"log10_prefactor_per_second_at_250_C": 9.9, "arrhenius_activation_energy_eV_at_250_C": {"r²SCAN+rVV10": 0.77, "rev-vdW-DF2": 0.82, "optB88-vdW": 0.84}, "log10_rate_constant_per_second": {"r²SCAN+rVV10": [0.7, 2.4, 3.6, 4.5], "rev-vdW-DF2": [0.1, 2.0, 3.2, 4.1], "optB88-vdW": [-0.2, 1.7, 3.0, 4.0], "spread": [0.9, 0.7, 0.6, 0.5]}}, "log10_reverse_rate_constant_per_second": {"r²SCAN+rVV10": [7.5, 8.8, 9.7, 10.4], "rev-vdW-DF2": [9.1, 10.1, 10.8, 11.3], "optB88-vdW": [10.5, 11.2, 11.7, 12.1], "spread": [3.0, 2.4, 2.0, 1.7]}, "desorption_of_its_by_product": {"log10_prefactor_per_second_at_250_C": 18.6, "arrhenius_activation_energy_eV_at_250_C": {"r²SCAN+rVV10": 0.64}, "log10_rate_constant_per_second": {"r²SCAN+rVV10": [10.9, 12.4, "at once", "at once"], "rev-vdW-DF2": ["at once", "at once", "at once", "at once"], "optB88-vdW": ["at once", "at once", "at once", "at once"]}}, "log10_chance_that_a_colliding_molecule_reacts_before_it_leaves": {"r²SCAN+rVV10": [-11.2, -9.4, -8.1, -7.1], "rev-vdW-DF2": [-11.7, -9.7, -8.4, -7.4], "optB88-vdW": [-11.8, -9.8, -8.5, -7.5], "spread": [0.6, 0.4, 0.4, 0.4]}, "log10_rate_per_site_per_second": {"r²SCAN+rVV10": [-6.0, -4.1, -2.9, -2.0], "rev-vdW-DF2": [-6.4, -4.5, -3.2, -2.3], "optB88-vdW": [-6.5, -4.6, -3.3, -2.3], "spread": [0.5, 0.5, 0.4, 0.3]}}]}, "notes_on_the_results": {"doubts": ["The layer is crowded, in that its weakest molecule gains 1.5 eV less than a lone one in r²SCAN+rVV10. Any one molecule's loss can relieve that, so a fast loss may only thin the layer."]}, "run_times": ["r²SCAN+rVV10 relaxation, with the learned potential PET-MAD choosing the steps, 9 runs (173 to 182 atoms): 171 to 1,380 s each on 16 vCPUs (AMD EPYC, Intel Xeon).", "r²SCAN+rVV10 single point, with a search for lower electronic states, 19 runs (173 to 182 atoms): 1,430 to 5,003 s each on 16 vCPUs (AMD EPYC, Intel Xeon).", "r²SCAN+rVV10 relaxation of a molecule in the DFT code, with the learned potential PET-MAD choosing the steps, 3 runs (2 to 9 atoms): 15 to 51 s each on 8 vCPUs (AMD EPYC, Intel Xeon).", "r²SCAN+rVV10 single point of a molecule in the DFT code, with a search for lower electronic states, 3 runs (2 to 9 atoms): 15 to 67 s each on 8 vCPUs (AMD EPYC, Intel Xeon).", "search for the step's paths with the learned potential PET-MAD and D3(BJ) (182 atoms): 5,048 s on 32 vCPUs (Intel Xeon).", "r²SCAN+rVV10 search for saddles and their ends in the DFT code, with the learned potential PET-MAD choosing the steps (182 atoms): 7,115 s on 16 vCPUs (AMD EPYC).", "r²SCAN+rVV10 search for saddles and their ends in the DFT code, with the learned potential PET-MAD choosing the steps, 2 runs (182 atoms): 170 to 233 s each on one H200.", "anneals by molecular dynamics, and relaxations with a learned potential, and not DFT, 2 runs (173 atoms): 52 to 66 s each on one shared H100.", "rev-vdW-DF2 single point of a molecule in the DFT code, with a search for lower electronic states, 3 runs (2 to 9 atoms): 9 to 20 s each on 8 vCPUs (AMD EPYC).", "optB88-vdW single point of a molecule in the DFT code, with a search for lower electronic states, 3 runs (2 to 9 atoms): 10 to 21 s each on 8 vCPUs (AMD EPYC).", "RPBE single point of a molecule in the DFT code, with a search for lower electronic states, 3 runs (2 to 9 atoms): 5 to 12 s each on 8 vCPUs (AMD EPYC).", "rev-vdW-DF2 single point, with a search for lower electronic states, 2 runs (173 to 180 atoms): 708 to 714 s each on 16 vCPUs (AMD EPYC).", "optB88-vdW single point, with a search for lower electronic states, 2 runs (173 to 180 atoms): 946 to 1,476 s each on 16 vCPUs (Intel Xeon).", "RPBE single point, with a search for lower electronic states, 2 runs (173 to 180 atoms): 601 to 1,251 s each on 16 vCPUs (AMD EPYC, Intel Xeon).", "rev-vdW-DF2 single points on 6 structures in the DFT code, with a search for lower electronic states, 2 runs (182 atoms): 4,825 to 15,915 s each on 16 vCPUs (AMD EPYC, Intel Xeon).", "optB88-vdW single points on 6 structures in the DFT code, with a search for lower electronic states, 2 runs (182 atoms): 4,800 to 5,054 s each on 16 vCPUs (AMD EPYC).", "RPBE single points on 6 structures in the DFT code, with a search for lower electronic states, 2 runs (182 atoms): 4,057 to 12,356 s each on 16 vCPUs (AMD EPYC, Intel Xeon).", "r²SCAN+rVV10 search for saddles and their ends in the DFT code, with the learned potential PET-MAD choosing the steps, 3 runs (182 atoms): 252 to 1,175 s each on one H100.", "r²SCAN+rVV10 force constants by finite differences in the DFT code, 6 runs (173 to 182 atoms): 340 to 5,001 s each on 16 vCPUs (AMD EPYC).", "r²SCAN+rVV10 force constants by finite differences in the DFT code, 2 runs (2 to 9 atoms): 29 to 146 s each on 8 vCPUs (AMD EPYC)."]}